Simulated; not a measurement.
{"material": "amorphous Zr₅₅Nb₂₅Al₂₀ oxide", "nominal_atomic_percent": {"Al": 6.61, "Nb": 8.26, "O": 66.94, "Zr": 18.18}, "how_its_cells_were_made": "The learned potential PET-MAD-S 1.6 cooled 6 melts of about 99 atoms (starting temperature 3500 to 4300 K) at 78 to 95 K/ps, with its pressure corrected to DFT's, to 45% of their starting temperature, and then to 300 K in a few ps. VASP, in r²SCAN+rVV10 without spin, then relaxed each glass's atoms and volume at 0 K. Springs kept the hot anions from pairing. So fast a quench leaves more disorder than a real glass has, and the composition may really crystallise or unmix.", "cell": "Number 1 of 6. One cell's values scatter about the glass's.", "atoms_in_the_cell": {"Al": 6, "Nb": 8, "O": 65, "Zr": 18}, "structure": {"method": "A learned potential's quench, last relaxed in r²SCAN+rVV10 by our DFT code.", "cubic_cell_side_angstrom": 10.5, "positions_angstrom": {"Al": [[9.45, 0.04, 8.28], [9.27, 7.94, 7.17], [4.73, 3.92, 6.87], [7.03, 1.83, 2.61], [2.52, 9.85, 2.18], [7.51, 4.64, 2.51]], "Nb": [[6.67, 9.81, 8.88], [7.64, 5.04, 5.56], [1.76, 2.33, 8.76], [9.67, 2.73, 6.82], [1.92, 2.76, 1.58], [10.27, 6.13, 1.15], [5.04, 4.55, 10.31], [0.29, 4.4, 3.75]], "O": [[8.2, 6.18, 1.95], [10.38, 1.61, 8.45], [3.56, 5.9, 3.02], [4.98, 8.02, 1.86], [2.22, 8.94, 0.69], [4.16, 10.49, 2.09], [5.39, 2.57, 2.17], [9.44, 4.87, 10.47], [10.12, 9.89, 9.9], [7.45, 9.32, 4.85], [5.7, 2.88, 10.0], [7.9, 3.16, 1.6], [2.17, 0.65, 8.04], [1.55, 0.81, 2.22], [9.79, 7.53, 5.55], [0.84, 3.68, 7.61], [3.38, 2.84, 7.79], [4.16, 4.59, 5.28], [8.18, 9.18, 7.78], [1.12, 4.72, 1.96], [5.43, 2.27, 6.45], [8.95, 0.9, 6.68], [9.36, 4.87, 6.6], [1.95, 7.57, 5.94], [2.58, 8.5, 8.44], [7.78, 6.79, 7.1], [1.46, 5.18, 4.98], [6.84, 5.72, 9.85], [9.43, 1.1, 1.24], [5.67, 8.24, 8.25], [6.11, 10.34, 6.94], [5.86, 5.15, 1.7], [8.0, 0.68, 9.4], [7.43, 8.52, 2.31], [3.45, 4.17, 0.77], [1.43, 6.59, 0.21], [4.64, 6.9, 6.43], [2.91, 1.79, 0.06], [9.73, 7.82, 0.6], [7.22, 6.69, 4.63], [5.95, 0.92, 3.96], [4.99, 8.37, 4.55], [2.63, 8.33, 3.16], [0.1, 9.22, 7.61], [8.54, 3.39, 8.57], [4.42, 6.68, 10.37], [6.4, 4.7, 6.82], [2.85, 3.01, 3.15], [6.76, 0.43, 1.45], [0.19, 2.76, 2.62], [4.62, 4.91, 8.48], [7.2, 8.69, 10.31], [9.72, 9.48, 2.83], [0.08, 2.8, 5.13], [8.35, 1.43, 3.78], [10.09, 6.8, 8.35], [5.05, 0.3, 9.31], [3.56, 10.24, 6.02], [8.94, 4.63, 3.87], [7.99, 3.0, 5.87], [10.46, 6.51, 3.04], [6.57, 4.16, 3.99], [0.78, 10.5, 4.98], [0.72, 2.94, 10.4], [2.3, 5.85, 8.05]], "Zr": [[8.72, 9.78, 0.97], [6.52, 7.09, 0.99], [3.1, 7.12, 1.44], [0.88, 5.82, 6.83], [4.88, 1.29, 0.69], [8.87, 7.82, 3.78], [5.82, 9.54, 3.13], [4.56, 4.13, 3.34], [0.93, 8.4, 9.63], [1.73, 9.56, 6.39], [9.14, 2.63, 10.48], [8.38, 5.39, 8.65], [7.12, 1.14, 5.57], [3.45, 7.0, 4.73], [4.26, 0.9, 7.39], [10.29, 0.9, 3.5], [3.94, 6.99, 8.34], [6.32, 8.15, 6.19]]}}, "density": {"method": "The volume that VASP's r²SCAN+rVV10 gave after the learned potential's quench.", "known_error": "It was 4% from the measured density (root mean square) in 45 oxide glasses and dense films.", "g_per_cm3": 5.15}, "thermal_conductivity": {"method": "Calculated by the harmonic theory of Allen and Feldman, in r²SCAN+rVV10 without spin, by our plane-wave PAW DFT code. That relaxed the cell's atoms again at its volume, to 0.003 eV/Å, and found its force constants by perturbation theory, at 500 eV and Γ. They were interpolated to 4×4×4 wavevectors, with the long-ranged forces of the Born charges. A mode's diffusivity sums its couplings to the others by the heat flux, and we gave that sum's delta function a Gaussian's standard deviation of 1.3 meV, which is four spacings of the lower half of the modes. The modes have Bose–Einstein statistics, and the structure is frozen at every temperature. Anharmonicity, the long free paths of sound waves, any electrons' heat and a film's interfaces are left out.", "known_error": "It usually reads low, and it failed its check on films. For about 55 bulk oxide glasses at room temperature, it gave a median 0.8 of the measured value, and 0.65 to 1.1 for eight in ten. About a quarter of those were measured as diffusivities, which we multiplied by our own heat capacities. For 19 oxide and nitride films the median was 0.8 too, but that range was 0.5 to 1.6, and it predicted the changes between one laboratory's films no better than assuming none. In–Zn and In–Ga–Zn oxides read 0.45 to 0.75, and no oxide of Hf or Zr could be checked. Other temperatures are nearly unchecked, and the cold values can be much lower still, as Si₃N₄'s was at 100 K.", "at_300_k_w_per_m_k": 1.05, "along_x_y_and_z_at_300_k_w_per_m_k": [1.02, 1.07, 1.06], "by_temperature_w_per_m_k": {"100 K": 0.481, "150 K": 0.696, "200 K": 0.854, "250 K": 0.968, "300 K": 1.05, "400 K": 1.15, "500 K": 1.21, "600 K": 1.24}}, "dielectric_response": {"method": "Perturbation theory in r²SCAN+rVV10 by our DFT code, on a shifted 2×2×2 mesh, with the ions' part from the harmonic modes at Γ. One soft mode can dominate that part in a cell.", "known_error": "These weren't themselves checked against measurements. In 356 oxide cells both constants were a median 2% above those of a method in VASP, whose static constant erred by about 25% against measured oxides. That one was 1.6 to 1.8 times too high for five of nine films with much La or Zr, and only 0.4 to 0.6 of the four highest measured constants, those of Nb₂O₅, SrTa₂O₆, LaLuO₃ and a bismuth borate.", "electronic_dielectric_constant": 4.66, "static_dielectric_constant": 24.6, "mean_born_charges_e": {"Al": 3.2, "Nb": 5.85, "O": -2.47, "Zr": 5.26}}, "run_times": ["r²SCAN+rVV10 relaxation, perturbation theory with a field and Allen–Feldman sums in our DFT code (97 atoms): 421 s on 16 vCPUs (AMD EPYC)."]}